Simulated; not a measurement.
{"formula": "Ca3Y2Si3O12", "space_group": "Ia-3d", "property": "lattice thermal conductivity", "of": {"temperature_K": 600}, "method": {"name": "the phonons' Boltzmann equation with three-phonon, four-phonon and isotope scattering, and wave-like tunnelling between branches, on forces from r²SCAN", "program": "The DFT code, phono3py 4.13 and FourPhonon 1.3, with our own scripts for the force constants", "known_error": "In our test of r²SCAN near 300 K on 44 crystals that are bonded in three dimensions, it lay typically 13% above single crystals' measured values and 50% above polycrystals', and one in ten was off by a factor of 2."}, "notes": ["The crystal is taken as perfectly ordered, and any mixing of its elements on one kind of site, as in a solid solution, would usually lower the conductivity, and greatly if their masses differ widely.", "The conductivity is a mean over directions, for the perfect lattice as it is at 0 K, whether or not that survives to this temperature.", "The force constants were fitted to the forces in 18 randomly displaced supercells, with Born charges found by perturbation theory with r²SCAN.", "The strongest bonds set the cubic forces' share, which says little of a loosely held atom.", "The carriers' medians are weighted by the heat that each mode carries, and that of the free path needn't be the product of the other two. These medians follow whichever modes still carry the heat, so more scattering can raise them.", "Branches are counted from the lowest at each wavevector.", "The phonons' mesh has 125 wavevectors, and a listed mode's share of the heat is that of all its equivalent wavevectors together. The modes nearest Γ also stand for the longer waves that the mesh misses, so their shares, and those of the lowest frequencies, depend on the mesh.", "Tunnelling between branches is in the conductivity, and is left out of the shares of the heat and of the medians.", "Wavevectors q are in the reciprocal axes of the conventional cell.", "The remaining notes are on the crystal's structure and ground state.", "The gap in r²SCAN is typically 20 to 30% too narrow, by our tests."], "values": {"conductivity_W_per_m_K": 1.9, "isotopically_pure_conductivity_W_per_m_K": 1.9, "conductivity_in_100_nm_grains_W_per_m_K": 1.8, "frequency_below_which_heat_is_carried_in_100_nm_grains_cm-1": {"50%": 74, "90%": 334}, "percent_of_heat_by_the_lowest_three_branches_in_100_nm_grains": 51, "lattice_thermal_diffusivity_mm2_per_s": 0.62, "isochoric_heat_capacity_MJ_per_m3_K": 3.02, "heat_carriers": {"median_free_path_nm": 7.1, "median_speed_km_per_s": 3.4, "median_lifetime_ps": 1.9, "percent_of_heat_capacity_that_carries_half_the_heat": 0.51}, "frequency_below_which_heat_is_carried_cm-1": {"50%": 59, "90%": 295}, "percent_of_heat_by_frequency_cm-1": {"0 to 50": 27, "50 to 100": 38, "100 to 150": 17, "150 to 200": 3, "200 to 250": 3, "250 to 300": 2, "300 to 350": 2, "350 to 400": 1, "400 to 450": 1, "450 to 500": 1, "over 500": 5}, "percent_of_heat_by_branch": {"1": 18, "2": 25, "3": 13, "4": 0, "5": 2, "6": 2, "7 to 240": 40}, "modes_that_carry_the_most_heat": [{"branch": 3, "at": "q = (1/5, 1/5, 0)", "equivalent_wavevectors": 12, "frequency_cm-1": 53, "speed_km_per_s": 6.9, "lifetime_ps": 3.1, "percent_of_heat": 12.0}, {"branch": 2, "at": "q = (1/5, 1/5, 0)", "equivalent_wavevectors": 12, "frequency_cm-1": 35, "speed_km_per_s": 4.5, "lifetime_ps": 7.3, "percent_of_heat": 11.9}, {"branch": 1, "at": "q = (1/5, 1/5, 0)", "equivalent_wavevectors": 12, "frequency_cm-1": 26, "speed_km_per_s": 3.4, "lifetime_ps": 7.0, "percent_of_heat": 6.5}, {"branch": 2, "at": "q = (2/5, 1/5, 1/5)", "equivalent_wavevectors": 24, "frequency_cm-1": 53, "speed_km_per_s": 4.0, "lifetime_ps": 3.1, "percent_of_heat": 6.2}, {"branch": 1, "at": "q = (2/5, 1/5, 1/5)", "equivalent_wavevectors": 24, "frequency_cm-1": 49, "speed_km_per_s": 3.7, "lifetime_ps": 3.4, "percent_of_heat": 5.6}, {"branch": 2, "at": "q = (3/5, 1/5, 0)", "equivalent_wavevectors": 24, "frequency_cm-1": 61, "speed_km_per_s": 3.7, "lifetime_ps": 2.0, "percent_of_heat": 2.9}, {"branch": 13, "at": "q = (3/5, 1/5, 0)", "equivalent_wavevectors": 24, "frequency_cm-1": 119, "speed_km_per_s": 5.4, "lifetime_ps": 0.76, "percent_of_heat": 2.4}, {"branch": 9, "at": "q = (2/5, 2/5, 0)", "equivalent_wavevectors": 12, "frequency_cm-1": 101, "speed_km_per_s": 5.0, "lifetime_ps": 1.4, "percent_of_heat": 1.9}], "heat_capacity_weighted_anharmonic_linewidth_percent_of_frequency": 3.9, "cubic_forces_at_classical_thermal_displacements_percent_of_harmonic": 20, "four_phonon_percent_of_heat_carrying_phonons_scattering": 13, "tunnelling_percent_of_conductivity": 53}, "structure": {"cell": {"a": 12.546}, "sites": [["Ca", "24c", 0.125, 0, 0.25], ["Y", "16a", 0, 0, 0], ["Si", "24d", 0.375, 0, 0.25], ["O", "96h", 0.0415, 0.0543, 0.6642]], "relaxed_in": "r²SCAN", "starting_structure": "a calculated one from the Materials Project"}, "ground_state": {"method": "r²SCAN", "program": "dft", "energy_above_hull_meV_per_atom": 19, "magnetic_order": "none"}, "notes_on_the_results": {"notes": ["The conductivity would be 8% higher without four-phonon scattering, and unchanged in the relaxation-time approximation.", "Our own correction for the longest sound waves, which phono3py's mesh samples poorly, gives 8% of the conductivity.", "The grains' walls are taken to scatter every phonon. The conductivity in grains includes 0.99 W/(m K) of tunnelling, which was calculated again with the walls' scattering added to the modes' widths.", "Tunnelling isn't calculated again for the mean values without four-phonon scattering and with one isotope of each element, but is held at 0.99 W/(m K).", "By the fitted force constants, the lowest optical mode at Γ is 73 cm⁻¹, with 44% of its kinetic energy on Y, 30% on Ca and 18% on O; and the lowest mode of the waves that double the cell, at N, is 61 cm⁻¹, moving the atoms mostly across the wavevector, with 37% of its kinetic energy on Y, 28% on O, 23% on Ca and 12% on Si. A mode can be low because its atoms are heavy, so these shares needn't show which atom is held most loosely.", "A separate calculation of its harmonic spectrum, by frozen waves, found no imaginary mode at its own wavevectors."]}, "run_times": {"this_property": ["Drawing of randomly displaced supercells: 5 s on 4 vCPUs (AMD EPYC).", "r²SCAN single point, 22 runs: from 16 s (240 atoms, 2 k-points) to 2.5 min (400 atoms, 2 k-points) on 16 vCPUs, summing to 22 min.", "r²SCAN DFPT permittivity and Born charges with their ground state (80 atoms, 3×3×3 k-mesh, further k-points of its own for the field's response): 46 s on 16 vCPUs (Intel Xeon).", "phono3py and FourPhonon, phonon Boltzmann transport with three-phonon scattering and randomly sampled four-phonon processes, after a fit of force constants to given forces (80 atoms, 125 three-phonon q-points): 11 min on 32 vCPUs (AMD EPYC).", "Together these used 12 vCPU-hours."]}}